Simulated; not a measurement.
{"formula": "BaSrGa", "space_group": "C2/m", "property": "plasma frequency and Fermi velocity", "method": {"name": "r²SCAN", "program": "The DFT code and BoltzTraP2 26.3.1", "known_error": "In our tests on 28 metals, its plasma frequencies missed the measured ones by 13% in the median and were mostly too high, most of all in the magnets Fe and FeSn, at 1.7 and 2.6 times the measured."}, "notes": ["BoltzTraP2 interpolated the bands from 614 irreducible k-points. The sums over the Fermi surface are at 300 K, without spin–orbit coupling. The plasma frequency is Drude's, unscreened. All electrons are taken to have one mean free path λ, which isn't calculated. Correlations that make electrons heavier are left out.", "These are the figures of the magnetic order that is given, and can change much with that order."], "caution": "The crystal's structure or ground state is in some doubt; see the notes after the results.", "structure": {"cell": {"a": 15.346, "b": 4.06, "c": 8.074, "beta": 105.28}, "sites": [["Ba", "4i", 0.1214, 0, 0.062], ["Sr", "4i", 0.1284, 0, 0.5619], ["Ga", "4i", 0.4977, 0, 0.275]], "relaxed_in": "r²SCAN", "starting_structure": "a calculated one from the Alexandria database"}, "values": {"plasma_frequency_eV": 2.96, "rms_fermi_velocity_1e5_m_per_s": 4.41, "resistivity_times_mean_free_path_1e-16_ohm_m2": 26.3, "lowest_plasma_frequency_eV": 2.37, "highest_plasma_frequency_eV": 3.41, "resistivity_times_mean_free_path_along_best_axis_1e-16_ohm_m2": 20.7, "resistivity_times_mean_free_path_along_worst_axis_1e-16_ohm_m2": 39.3, "spin_polarisation_of_current_percent": 4}, "ground_state": {"method": "r²SCAN", "program": "dft", "energy_above_hull_meV_per_atom": 37, "magnetic_order": "ferromagnetic", "kind_of_order_is_decided_in_this_method": false}, "notes_on_the_results": {"notes": ["The plasma frequency is 3.41 eV along b, 2.99 at 4° from c and 2.37 at 4° from the normal to the bc plane, with a root mean square of 2.96.", "The resistivity times λ is 20.7 × 10⁻¹⁶ Ω m² along b, 24.7 along c and 39.3 normal to the bc plane, with a harmonic mean of 26.3.", "The mean plasma frequency is 2.13 eV for the majority spin and 2.04 eV for the minority spin, which add in squares. In these sums the two spins have 0.39 and 0.30 states per eV and atom, with root-mean-square velocities of 4.23 and 4.63 × 10⁵ m/s. With one relaxation time, the current's spin polarisation is 4%, in favour of the majority spin.", "The remaining notes are on the crystal's structure and ground state.", "The magnetic order is undecided, since no order with opposed spins was tried. DFT often gives a metal weak moments that the real one lacks, so this one's may not be real."]}, "run_times": {"this_property": ["r²SCAN single point with band energies, 5 runs (6 atoms, 432 k-points, spin-polarised): from 30 s (bands at 614 k-points) to 53 s (bands at 320 k-points) on 16 vCPUs, summing to 3.8 min.", "BoltzTraP2, band interpolation and Boltzmann transport, 3 runs (6 atoms, 12 bands): from 5 s (86 irreducible k-points) to 6 s (614 irreducible k-points) on 4 vCPUs (AMD EPYC), summing to 16 s.", "Together these used 62 vCPU-minutes."]}}